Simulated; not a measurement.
{"formula": "Hf2CoSb", "space_group": "P2_1/m", "property": "magnetic ground state among collinear orders", "method": {"name": "r²SCAN", "program": "dft", "known_error": "On metals of V to Ni other than oxides and halides in our tests, it told rightly whether a magnet has a net moment or is an antiferromagnet in 82 of 96, made strong magnets' net moments 14% too large on average, and gave moments to 13 of 22 that have no magnetic order. Its competing phases and elements may have used any of our builds. Put on one zero, their energies agreed within 0.13 meV per atom in nine of ten, but about one magnetic run in fifty ended in another state."}, "notes": ["The moments are spins alone, and a site's is that within a sphere whose radius is about 0.4 of its atom's shortest bond.", "A label such as Hf2 counts that element's sites, in the structure's order.", "The values with spin–orbit coupling rest on a further run, with no atom moved and the spins started along c. All the others leave it out.", "r²SCAN puts the magnetic metals Cr, Fe and Co too low in energy beside many of their compounds, so one that has been made can seem unstable, most of all where that element is among its competing phases.", "Plain r²SCAN's moments in the antiferromagnetic metals that we tested were about right where the measured ones are large, but 1 to 2 μB too high where those are about 2 μB or less. Plain r²SCAN also gives moments, small or large, to many metals that have no magnetic order."], "caution": "Some of these results are doubtful; see the notes after them.", "structure": {"cell": {"a": 5.605, "b": 3.745, "c": 7.705, "beta": 107.06}, "sites": [["Hf", "2e", 0.1639, 0.25, 0.4023], ["Hf", "2e", 0.7621, 0.25, 0.9484], ["Co", "2e", 0.1133, 0.25, 0.7908], ["Sb", "2e", 0.6125, 0.25, 0.2896]], "relaxed_in": "r²SCAN", "starting_structure": "a calculated one from the Alexandria database"}, "values": {"magnetic_order": "antiferromagnetic", "kind_of_order_is_decided_in_this_method": true, "net_moment_μB_per_formula_unit": 0.0, "site_moments_μB": {"Hf2": [0.06, -0.06], "Co": [0.89, -0.89]}, "with_spin_orbit": {"sizes_of_spin_moments_μB": {"Co": 0.88}}, "without_it_on_the_same_k_points": {"sizes_of_spin_moments_μB": {"Co": 0.9}}, "list_of_orders": [{"order": "the ground state's order (spins opposed in all of the Co–Co pairs at 3.73 Å and all at 5.61 Å)", "energy_meV_per_magnetic_atom": -12.7}, {"order": "spins opposed in all of the Co–Co pairs at 3.73 Å and half at 5.61 Å (0.7 μB on Co)", "energy_meV_per_magnetic_atom": -5.6}, {"order": "spins opposed in all of the Co–Co pairs at 3.73 Å and none at 5.61 Å (0.6 μB on Co)", "energy_meV_per_magnetic_atom": -3.3}, {"order": "no moments", "energy_meV_per_magnetic_atom": 0}]}, "ground_state": {"method": "r²SCAN", "program": "dft", "energy_above_hull_meV_per_atom": 102}, "notes_on_the_results": {"notes": ["By their coarse meshes of k-points, the list's energies can be several meV off.", "Spins are opposed in all of the Co–Co pairs at 3.75 Å and in half at 4.23 Å. The spins form (1 1 −2) layers 1.1 to 1.5 Å apart, two up and two down. Only some starts reach its moments, and DFT often gives such a metal moments that the real one lacks, so this one's may not be real.", "This is the lowest state found from 14 collinear starts. The list's distances and energies, per Co, are from rougher runs with fewer k-points, on the structure relaxed from parallel spins. With the two compared states relaxed and with the full k-points, this state lies 14.7 meV per Co below the state without moments."]}}